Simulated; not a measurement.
{"formula": "WO3", "space_group": "Pnma", "property": "electronic permittivity and Born charges", "method": {"name": "HSE06 perturbation theory, with the ions held, on the structure from r²SCAN", "program": "dft", "known_error": "In our tests of HSE06 on 19 crystals without moments, the electronic permittivity was typically 2% from the measured one, and at worst 35% too low."}, "notes": ["Those differ slightly, which adds to the error of any difference between the runs, and can by itself fail a check.", "The indices and the reflectance, at normal incidence, hold well below the gap and above the vibrations, and the polarisability is by Clausius and Mossotti's relation. A single permittivity is a mean over directions, and the single index and the reflectance follow from the mean electronic permittivity. The principal indices are listed lowest first, and the birefringence is their spread.", "Tensors have x along a and y in the plane of a and b, and a Born tensor is that of the atom at its site's listed position, with a row for each direction of the field. An element's sites are numbered in the structure's order.", "The values leave out spin–orbit coupling.", "The remaining notes are on the crystal's structure and ground state.", "The gap in r²SCAN is typically 20 to 30% too narrow, by our tests.", "With spin–orbit coupling a gap in r²SCAN is usually too narrow, so it needn't be nearer the real one than the gap without."], "caution": "Some of these results are doubtful; see the notes after them.", "structure": {"cell": {"a": 5.334, "b": 7.464, "c": 5.241}, "sites": [["W", "4a", 0, 0, 0], ["O", "4c", 0.0076, 0.25, 0.0678], ["O", "8d", 0.2207, 0.0341, 0.7195]], "relaxed_in": "r²SCAN", "starting_structure": "a calculated one from the Materials Project"}, "values": {"electronic_permittivity": 6.92, "refractive_index": 2.63, "principal_refractive_indices": [2.615, 2.628, 2.65], "birefringence": 0.036, "reflectance_below_the_gap": 0.202, "electronic_polarisability_Å3_per_formula_unit": 8.27, "electronic_permittivity_tensor": [[7.02, 0, 0], [0, 6.91, 0], [0, 0, 6.84]], "born_charges_e": [{"site": "W", "mean": 12.05, "tensor": [[12.23, -0.01, -1.17], [0.21, 12.01, 1.76], [1.13, -1.8, 11.89]]}, {"site": "O1", "mean": -4.0, "tensor": [[-1.56, 0, 0.13], [0, -8.85, 0], [-0.12, 0, -1.6]]}, {"site": "O2", "mean": -4.02, "tensor": [[-5.33, 0.02, 3.66], [-0.01, -1.58, 0.03], [3.65, 0.01, -5.15]]}]}, "measured": ["Measured on WO3 (P21/c): electronic permittivity 5 (300 K).", "Measured on WO3 (P21/c): refractive index 2.3.", "Measured on WO3 (P21/c): refractive index 2.5 (single crystal, 298 K, mean of principal indices, modified Chaulnes method).", "Measured on WO3 (P21/c): size of the birefringence 0.42 (single crystal, 298 K, maximum birefringence, modified Chaulnes method)."], "ground_state": {"method": "r²SCAN", "program": "dft", "energy_above_hull_meV_per_atom": 40, "magnetic_order": "none"}, "notes_on_the_results": {"notes": ["The field's k-mesh was a little too coarse. So HSE06's response is corrected by two thirds of the change that r²SCAN shows from that mesh to a converged one, since HSE06's electronic permittivity changed by about that share in our tests. Uncorrected, the mean electronic permittivity is 6.70.", "Where the gap without exact exchange is narrow or closed, as it is here, HSE06's electronic permittivity can be far off.", "The structure's stability wasn't tested in HSE06. In r²SCAN a vibration at Γ is imaginary, at 284i cm⁻¹.", "The remaining notes are on the crystal's structure and ground state.", "The crystal lies 40 meV per atom above another structure of this formula, a measured one (COD 2106293) in space group P-1."]}, "run_times": {"this_property": ["HSE06 single point (16 atoms, 36 k-points): 14 s on 16 vCPUs (AMD EPYC).", "HSE06 DFPT permittivity and Born charges with their ground state (16 atoms, 36 k-points): 16 min on 16 vCPUs (AMD EPYC).", "r²SCAN DFPT permittivity and Born charges with their ground state (16 atoms, 36 k-points): 36 s on 16 vCPUs (AMD EPYC).", "r²SCAN DFPT permittivity and Born charges with their ground state (16 atoms, 120 k-points, further k-points of its own for the field's response): 67 s on 16 vCPUs (AMD EPYC).", "Together these used 4.7 vCPU-hours."]}}